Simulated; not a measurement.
{"formula": "Cs2Li2PuTe4", "space_group": "C2/m", "property": "magnetic ground state among collinear orders", "method": {"name": "r²SCAN+rVV10", "program": "dft", "known_error": "On compounds of Ce, Yb and the actinides in our tests, it told rightly whether a magnet has a net moment or is an antiferromagnet in 29 of 41, and gave moments to 30 of 43 that have no magnetic order."}, "notes": ["The moments are spins alone, and a site's is that within a sphere whose radius is about 0.4 of its atom's shortest bond.", "A label such as Te1 counts that element's sites, in the structure's order.", "The values with spin–orbit coupling rest on a further run, with no atom moved and the spins started along c. All the others leave it out. A small change in an actinide's spin doesn't show that the coupling matters little.", "A partly filled 5f shell has several states in r²SCAN, and a calculation can end in one that is up to 0.1 eV per atom above the lowest, with another gap and another ranking of the magnetic orders.", "The moments on plutonium are the spins alone, without the orbital moment, which opposes the spin and is usually as large or larger. The real moments on plutonium, and their order, may be quite different, or they may vanish. With five 5f electrons plutonium's real moment is about 1 μB at most, and with six it is zero, so a larger spin here doesn't mean a larger real moment.", "This is the lowest state found from six collinear starts.", "The ground state's two gaps alone don't show whether spin–orbit coupling has inverted the bands.", "With spin–orbit coupling a gap in r²SCAN+rVV10 is usually too narrow, unless the bands are inverted, so it needn't be nearer the real one than the gap without."], "caution": "Some of these results are doubtful; see the notes after them.", "structure": {"cell": {"a": 16.695, "b": 4.625, "c": 8.696, "beta": 108.82}, "sites": [["Cs", "4i", 0.1366, 0, 0.5643], ["Li", "4i", 0.32, 0, 0.0152], ["Pu", "2a", 0, 0, 0], ["Te", "4i", 0.1918, 0, 0.1642], ["Te", "4i", 0.4848, 0, 0.2265]], "relaxed_in": "r²SCAN+rVV10", "starting_structure": "a calculated one from the Alexandria database"}, "values": {"magnetic_order": "antiferromagnetic", "kind_of_order_is_decided_in_this_method": null, "net_moment_μB_per_formula_unit": 0.0, "site_moments_μB": {"Pu": [4.57, -4.57], "Te1": [0.07, -0.07]}, "with_spin_orbit": {"sizes_of_spin_moments_μB": {"Pu": 4.33}}, "without_it_on_the_same_k_points": {"sizes_of_spin_moments_μB": {"Pu": 4.57}}, "list_of_orders": null}, "ground_state": {"method": "r²SCAN+rVV10", "program": "dft", "energy_above_hull_meV_per_atom": 6}, "notes_on_the_results": {"notes": ["Spins are opposed in all of the Pu–Pu pairs at 4.62 Å. The spins form alternating (1 1 −1) layers, 4.1 Å apart.", "The runs that ranked the magnetic orders may have filled the f orbitals differently, so their differences in energy aren't given. Another order may be as low or lower, so the one that is given isn't established.", "In r²SCAN+rVV10, a gap as narrow as this crystal's is often half the real one, or less.", "A run with spin–orbit coupling can settle in several states, so it was started both afresh and from the saved density of a run without the coupling. The start from the density gives the values with the coupling, since it ended 40 meV per Pu atom below the fresh start, which had a gap of 0.37 eV. These starts can't rule out a still lower state. Each run that read the density was on the DFT code, and its time includes a repeat of the run that saved it."]}}